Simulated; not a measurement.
{"formula": "SmPd2Ge2", "space_group": "I4/mmm", "property": "optical response and colour of a metal", "method": {"name": "r²SCAN", "program": "our DFT code", "known_error": "In our tests on 21 metals, its reflectance near 633 nm missed the measured one by 4 percentage points in the median, but by 19 to 28 in copper, TiN and AuAl₂, and in an earlier test by 38 in VN."}, "notes": ["The spectrum is that of independent particles, without local fields or spin–orbit coupling. The free electrons' damping isn't calculated, but taken as 0.1 eV. The transitions between bands are smeared by 0.1 eV, and their lifetimes, which would smooth peaks and dips, are left out.", "A reflectance is a flat surface's at normal incidence, and the colour is that of its mirror reflection in daylight. They and ε are means over polarisations. The film is free-standing and has that mean ε, and the sunlight is AM1.5G. The sphere is far smaller than the wavelength, and a value for a range is a mean over photon energy.", "The 4f electrons of Sm are held in the core, so every transition from or to them is missing.", "The lowest plasmon is taken as the first energy at which ε₁ rises through zero with an ε₂ under 2, or under 5 if that zero is sharp. The strongest peak of energy loss can lie far higher. Over 8 eV ε₁ often grazes zero, so the plasmon can be many eV wide, and another zero could have counted. Its energy hasn't been tested against measurement.", "The remaining notes are on the crystal's structure and ground state.", "Sm is calculated as trivalent, with its 4f electrons held in the core, so their moment and levels are left out. Its PAW file is pslibrary's, regenerated with an added f projector that was set by agreement with VASP."], "caution": "The crystal's structure or ground state is in some doubt; see the notes after the results.", "structure": {"cell": {"a": 4.276, "c": 10.142}, "sites": [["Sm", "2a", 0, 0, 0], ["Pd", "4d", 0, 0.5, 0.25], ["Ge", "4e", 0, 0, 0.3792]], "relaxed_in": "r²SCAN", "starting_structure": "a calculated one from the Materials Project"}, "values": {"unscreened_plasma_energy_of_free_electrons_eV": 5.47, "least_unscreened_plasma_energy_over_polarisations_eV": 4.66, "polarisation_of_plasmon_and_onset": "along c", "lowest_plasmon_eV": 14.81, "interband_onset_eV": null, "reflectance_percent": {"450 nm": 37, "550 nm": 42, "633 nm": 53, "650 nm": 55}, "permittivity_at_633_nm": {"ε1": -3.6, "ε2": 9.1}, "interband_ε2": {"0.5 eV": 39, "0.75 eV": 35, "1 eV": 24, "1.25 eV": 16, "1.5 eV": 12, "2 eV": 8.4, "3 eV": 8.9, "5 eV": 8.1}, "plasmonic_quality_−ε1/ε2_at_633_nm": 0.4, "colour_CIELAB": {"L*": 72, "a*": 6, "b*": 7, "C*": 10}, "sunlight_absorbed_by_an_opaque_piece_percent": 42, "daylight_through_a_10_nm_film_percent": 46, "width_of_hyperbolic_range_eV": 0.0, "absorption_of_a_small_sphere_in_water_um2_per_um3": {"400 to 700 nm": 24, "700 to 1350 nm": 6.7}, "mean_interband_ε2_from_800_to_2500_nm": 25}, "ground_state": {"method": "r²SCAN", "program": "our DFT code", "energy_above_hull_meV_per_atom": 0, "magnetic_order_without_4f_moments": "none"}, "notes_on_the_results": {"notes": ["The free electrons' plasma energy is 5.47 eV (4.7 across c and 6.8 along c). The plasmon is given for light polarised along c, where the crystal conducts best. That polarisation's ε₁ first rises through zero at 2.83 eV, but with an ε₂ of 5.8 that is too damped to count as a plasmon. The lowest zero that is sharp, or has little loss, is the plasmon at 14.81 eV.", "Up to 8 eV, the mean ε₂ of the transitions between bands has a local peak of 10 at 4.0 eV. For light polarised along c, the ε₂ of the transitions between bands is already over 1 at 0.3 eV, the lowest energy that is looked at, so no onset is given. A clear window, in which it stays under 1 just above the plasmon, is looked for only where the plasmon lies under 5 eV.", "At 633 nm, by axis, ε is −0.81 + 10i across c and −9.2 + 6.6i along c. Depending on the polarisation, it reflects 44% across c and 71% along c, a contrast of 27 points.", "The absorption of a small sphere of it in water has no strong, clear peak between 0.5 and 5 eV, but rises to 53 μm² per μm³ by 5 eV. The sphere's plasmon needs ε₁ near −3.5 and a small ε₂.", "From 2.07 eV to 2.82 eV, ε₁ is negative for one polarisation and positive for another, and that is the widest of several such stretches. But to count as hyperbolic it has to be larger in size than ε₂ in both, and no such range is 0.05 eV wide. Within that stretch it comes nearest at 2.44 eV, where ε is 4.3 + 9.9i across c and −2.7 + 5.9i along c.", "The remaining notes are on the crystal's structure and ground state.", "Learned potentials relaxed some other structures of this formula and put them higher, and DFT didn't calculate them, so one may still be lower."]}, "run_times": {"this_property": ["Our DFT code, r²SCAN single point with independent-particle optics (5 atoms, 600 k-points, 43 empty bands): 3.5 min on 4 vCPUs (AMD EPYC)."]}}